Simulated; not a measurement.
{"fragment": "Ta(CH3C(CH2)(CH3)N)(N(CH3)2)3", "formula": "TaC10H26N4", "face": "TaSi₂(10-12)", "about": "Part of a network of reactions for the thermal atomic layer deposition of TaSi2 on itself. The slab was cut from the crystal at rev-vdW-DF2's lattice (a = 4.800, c = 6.586 Å), and is 7.6 Å thick, with its lowest 52% of atoms held and Si outermost. In rev-vdW-DF2 it had the lowest surface energy of 24 endings of 6 low-index faces that aren't polar, each in its smallest cell, at chemical potentials midway between those of the film's equilibria with its two neighbouring solids. In rev-vdW-DF2's tests of this slab with Cl, CO and an adatom, a finer k-mesh than the energies' moved an energy of adsorption by up to 0.009 eV (0.6%), a wider cell (where the site was the same) by 0.01 eV (0.7%), and more held layers by 0.06 eV (3.8%), where the percentages are of those energies' mean size.", "method": "Plane-wave PAW DFT. rev-vdW-DF2 made the structures and vibrations, from starts that learned potentials proposed, and r²SCAN+rVV10, optB88-vdW and RPBE are single points on those structures. optB88-vdW is close kin to rev-vdW-DF2, so their agreement shows little, and RPBE has no dispersion, so it binds large fragments too weakly. A star marks what is adsorbed. Each fragment is alone in its cell on a clean face, where a film that grows is crowded and rough. Energies are electronic, with no zero-point energy unless they say so. The slab is Ta36Si80, with its lowest 60 atoms held, in a cell of 2.04 nm² by 27.5 Å, with a dipole correction. Its k-mesh is 2×2 shifted for structures and 2×2 shifted for energies, which are extrapolated from a Gaussian smearing of 0.2 eV. Each energy had a search for lower electronic states. rev-vdW-DF2's also tested for a magnet, and the other methods have spin only where it found one. Free molecules and solids were relaxed in rev-vdW-DF2 too, in cells and meshes of their own, and each method has one cutoff for them and the slab. Atoms count as bonded within 1.22 times the sum of their covalent radii plus 0.1 Å, and hollows of different stacking aren't told apart. Wavenumbers are with the slab held still, so by the reduced mass the stretch of a bond to one of its atoms is too low, by up to about half where that atom is much the lighter.", "search": "The learned potential PET-MAD relaxed 112 starts, which were made by docking it at random sites. It then tried 96 changes to the lowest. Another learned potential relaxed 144 more starts. DFT relaxed 4 of the proposed structures.", "known_errors": ["Against 9 binding energies of H, O and small molecules on Ru, Rh and Ir, derived from measurements, the mean absolute error was 0.33 eV (29% of the mean size) in rev-vdW-DF2, 0.49 (43%) in r²SCAN+rVV10, 0.33 (29%) in optB88-vdW and 0.29 (25%) in RPBE. In rev-vdW-DF2, all of them were too strong. RPBE's error is mostly that of NH₃ and two alkanes, which it binds too weakly or not at all. In rev-vdW-DF2, 7 differences between them of over 0.2 eV (0.61 on average) were 25% off, and 100% had the right sign. So rev-vdW-DF2 missed our pass mark (0.2 eV and 25%, with differences under 50% off and 85% right in sign). Trends between faces are barely tested. No measured case had a halogen, a precursor or a large ligand, or was on Mo or a compound.", "In all 26 whole reactions that were checked against tabulated enthalpies (of metal halides, carbonyls and RuO₄), all four methods put the way from the gaseous precursor to the film too far uphill, by a mean 1.6 to 1.9 eV a molecule (47% to 57% of the mean size). Their spread doesn't show this error, and how it's shared among the steps is unknown.", "A random 75 early fragments were searched again, about three times as hard and from another seed. In rev-vdW-DF2 that found a state over 0.1 eV lower (3% of a mean formation energy) in 6 of them, by at most 0.8 eV. The larger ones among them had had about 50 to 65 starts on PET-MAD, where later ones have 112."], "first_starts_that_became_something_else_on_PET-MAD": {"Ta(CH3C(CH2)(CH3)N)(N(CH3)2)2* + N(CH3)2*": 18, "Ta(cyclo[C(CH3)2CH2N])(N(CH3)2)3*": 4, "Ta(cyclo[C(CH3)2CH2N])(N(CH3)2)2* + N(CH3)2*": 2, "Ta(CH3N(CH3)CH2C(CH3)2N)(N(CH3)2)2*": 1, "others": 2}, "formation_energy_eV": {"reaction": "Ta(solid) + 10 CH4(g) + 4 NH3(g) → Ta(CH3C(CH2)(CH3)N)(N(CH3)2)3* + 13 H2(g)", "rev-vdW-DF2": 5.51, "r²SCAN+rVV10": 6.29, "optB88-vdW": 5.07, "RPBE": 10.47, "range": "5.40 eV, 79% of their mean size (1.22 eV without RPBE)", "signs": "agree"}, "in_rev-vdW-DF2": {"bonded": "Ta to 3 Si; C to 1 Si; H to 1 Ta; N to 1 Si (×2)", "bonds_to_the_slab_Å": {"Ta1–Si(s)": [2.78, 3.12, 3.24], "C2–Si(s)": [1.92], "H4–Ta(s)": [2.24], "N19–Si(s)": [1.89], "N37–Si(s)": [1.88]}, "own_bonds_Å": {"C2–C5": 1.56, "C5–C6": 1.54, "C5–C10": 1.54, "Ta1–N14": 1.78, "C5–N14": 1.44, "Ta1–N19": 2.33, "C15–N19": 1.48, "N19–C20": 1.49, "Ta1–N28": 1.98, "C24–N28": 1.46, "N28–C29": 1.45, "Ta1–N37": 2.32, "C33–N37": 1.48, "N37–C38": 1.48}, "bader_charge_e": -1.08, "bader_charges_e": {"Ta1": 2.17, "C2": -0.68, "C5": 0.41, "C6": 0.03, "C10": 0.02, "N14": -1.15, "C15": 0.29, "N19": -1.38, "C20": 0.29, "C24": 0.31, "N28": -1.1, "C29": 0.35, "C33": 0.3, "N37": -1.37, "C38": 0.28}, "work_function_eV": {"clean": 4.95, "with_it": 3.66}, "d_band_centre_of_the_bonded_atoms_when_clean_eV": 0.62, "largest_move_of_a_slab_atom_Å": 0.36, "poses_and_their_eV_above_it_on_the_structures_mesh": [["Ta to 3 Si; C to 1 Si; H to 1 Ta; N to 1 Si (×2)", 0.0], ["Ta to 2 Si and 1 Ta; C to 1 Si; N to 1 Si (×2)", 0.33], ["Ta to 1 Si; C to 1 Si; N to 1 Si (×2)", 0.38], ["Ta to 2 Si and 2 Ta; C to 1 Si; N to 1 Ta (×2); N to 1 Si", 0.45]], "structure_Å": "Ta1 0.00 0.00 2.02; C2 -2.01 3.21 1.47; H3 -2.61 4.13 1.61; H4 -0.95 3.59 1.37; C5 -2.02 2.36 2.77; C6 -1.57 3.23 3.96; H7 -1.51 2.63 4.88; H8 -0.59 3.69 3.79; H9 -2.29 4.04 4.12; C10 -3.45 1.87 3.07; H11 -3.46 1.31 4.02; H12 -4.13 2.73 3.17; H13 -3.83 1.23 2.27; N14 -1.13 1.24 2.60; C15 -0.75 -3.11 2.28; H16 -1.40 -3.97 2.05; H17 0.19 -3.24 1.72; H18 -0.54 -3.10 3.36; N19 -1.41 -1.84 1.89; C20 -2.62 -1.68 2.74; H21 -3.24 -2.60 2.70; H22 -3.22 -0.84 2.39; H23 -2.31 -1.51 3.79; C24 1.83 -1.76 3.56; H25 2.77 -1.42 4.01; H26 1.53 -2.69 4.06; H27 2.04 -2.00 2.50; N28 0.79 -0.74 3.68; C29 0.52 -0.40 5.07; H30 0.18 -1.29 5.63; H31 -0.26 0.38 5.12; H32 1.43 -0.02 5.56; C33 1.71 2.68 2.72; H34 0.87 3.31 2.40; H35 1.57 2.39 3.77; H36 2.64 3.27 2.62; N37 1.79 1.47 1.86; C38 3.09 0.83 2.16; H39 3.92 1.48 1.84; H40 3.17 0.65 3.24; H41 3.19 -0.12 1.62; Si(s) 0.67 -0.55 -0.62; Si(s) -1.89 -1.75 0.06; Si(s) 1.48 1.93 0.06; Si(s) -2.78 2.33 -0.06; Ta(s) -0.39 3.55 -0.80"}, "run_times": ["a search for a fragment's poses with the learned potential PET-MAD (157 atoms): 1,729 s on 16 vCPUs (AMD EPYC).", "relaxations with a learned potential, and not DFT (157 atoms): 41 s on one shared H100.", "rev-vdW-DF2 relaxation of a slab, 5 runs (116 to 157 atoms): 125 to 1,680 s each on 16 vCPUs (AMD EPYC, Intel Xeon).", "rev-vdW-DF2 single point on a slab, with a search for lower electronic states, 3 runs (116 to 157 atoms): 71 to 527 s each on 16 vCPUs (AMD EPYC).", "r²SCAN+rVV10 single point on a slab, with a search for lower electronic states, 2 runs (116 to 157 atoms): 283 to 296 s each on 16 vCPUs (AMD EPYC).", "optB88-vdW single point on a slab, with a search for lower electronic states, 2 runs (116 to 157 atoms): 76 to 94 s each on 16 vCPUs (AMD EPYC, Intel Xeon).", "RPBE single point on a slab, with a search for lower electronic states, 2 runs (116 to 157 atoms): 64 to 68 s each on 16 vCPUs (AMD EPYC).", "rev-vdW-DF2 force constants of an adsorbate by finite differences in the DFT code, 7 runs (157 atoms): 1,493 to 5,455 s each on 16 vCPUs (AMD EPYC, Intel Xeon)."]}